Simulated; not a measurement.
{"formula": "CaMg2(PO4)2", "space_group": "P-3", "property": "electric field gradients and quadrupole couplings", "method": {"name": "r²SCAN", "program": "dft", "known_error": "In our tests on 74 crystals, 83 quadrupole couplings of various elements lay typically 10% from the measured ones, and within 25% four times in five, though small ones can be far off."}, "notes": ["The gradients are for atoms at rest. Vzz is the tensor's principal value of largest size. A coupling is the size of eQVzz/h, for the isotope's tabulated quadrupole moment Q (Stone, IAEA, INDC(NDS)-0833, 2021). A site's number counts its element's sites in the structure's order.", "The remaining notes are on the crystal's structure and ground state.", "The gap in r²SCAN is typically 20 to 30% too narrow, by our tests."], "values": {"sites": {"Ca": {"Vzz_1e21_V_per_m2": -0.52, "asymmetry": 0.0, "isotope": "43Ca", "quadrupole_coupling_size_MHz": 0.512, "highest_NQR_line_MHz": 0.11}, "Mg": {"Vzz_1e21_V_per_m2": -1.19, "asymmetry": 0.0, "Vzz_axis": "along c (towards a neighbouring O)", "isotope": "25Mg", "quadrupole_coupling_size_MHz": 5.73, "highest_NQR_line_MHz": 1.72}, "P": {"Vzz_1e21_V_per_m2": -1.02, "asymmetry": 0.0}, "O1": {"Vzz_1e21_V_per_m2": 9.13, "asymmetry": 0.0, "isotope": "17O", "quadrupole_coupling_size_MHz": 5.65, "highest_NQR_line_MHz": 1.7}, "O2": {"Vzz_1e21_V_per_m2": 8.6, "asymmetry": 0.36, "isotope": "17O", "quadrupole_coupling_size_MHz": 5.32, "highest_NQR_line_MHz": 1.56}}}, "structure": {"cell": {"a": 5.152, "c": 7.576}, "sites": [["Ca", "1a", 0, 0, 0], ["Mg", "2d", "1/3", "2/3", 0.2958], ["P", "2d", "1/3", "2/3", 0.7439], ["O", "2d", "1/3", "2/3", 0.5448], ["O", "6g", 0.0411, 0.3946, 0.8137]], "relaxed_in": "r²SCAN", "starting_structure": "a calculated one, made by putting other elements into a structure from the Materials Project or the Crystallography Open Database and relaxing it with the learned potential PET-OMat"}, "ground_state": {"method": "r²SCAN", "program": "dft", "energy_above_hull_meV_per_atom": 26, "magnetic_order": "none"}, "run_times": {"this_property": ["r²SCAN single point with electric field gradients (13 atoms, 245 k-points): 8 s on 4 vCPUs (AMD EPYC)."]}}